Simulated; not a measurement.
{"series": "The extrinsic stacking fault on (1 1 1) in fcc crystals", "what_changes": "the crystal", "about": "These values are gathered from the members' own records, and the series may have further members that aren't given here. A pair of members is compared in the methods that have both. The methods disagree on it if two put it in opposite orders, each by more than any stated margin, and it's otherwise too close to tell if one is within that margin. Signs are counted likewise. A percentage is null where the mean size is within the margin. Agreement between methods doesn't show that they're right.", "quantities": [{"quantity": "the fault's energy, in mJ/m²", "methods_and_checks": [{"for": ["Al", "Cu", "Ru", "Rh", "Pd", "Ag", "Ir", "Pt", "Au", "Pb"], "about": "r²SCAN relaxed a member in our DFT code, with plane waves and PAW, and any other functional is a single point on that structure, scaled to its own volume but for HSE06 and TASK. Against measured intrinsic faults in eight fcc metals, three of them from compilations, the median error was 7% (11 mJ/m²) in r²SCAN, 9% in PBEsol and 21% in RPBE. Other stackings weren't checked, nor any hcp metal but Co."}, {"for": ["Co", "Ni"], "about": "Against measured intrinsic faults in eight fcc metals, three of them from compilations, the median error was 7% (11 mJ/m²) in r²SCAN, 9% in PBEsol and 21% in RPBE. Other stackings weren't checked, nor any hcp metal but Co."}], "members": [{"member": "Al", "r2SCAN": 145.0, "PBEsol": 120.0, "RPBE": 113.0, "LDA": 126.0}, {"member": "Co"}, {"member": "Ni"}, {"member": "Cu", "r2SCAN": 52.7, "PBEsol": 49.2, "RPBE": 42.0, "LDA": 52.4, "r2SCAN in VASP": 49.9}, {"member": "Ru", "r2SCAN": -430.0, "PBEsol": -408.0, "RPBE": -378.0, "LDA": -418.0}, {"member": "Rh", "r2SCAN": 236.0, "PBEsol": 215.0, "RPBE": 186.0, "LDA": 226.0}, {"member": "Pd", "r2SCAN": 158.0, "PBEsol": 163.0, "RPBE": 126.0, "LDA": 177.0}, {"member": "Ag", "r2SCAN": 18.9, "PBEsol": 25.7, "RPBE": 13.1, "LDA": 29.7}, {"member": "Ir", "r2SCAN": 408.0, "PBEsol": 364.0, "RPBE": 336.0, "LDA": 375.0}, {"member": "Pt", "r2SCAN": 338.0, "PBEsol": 322.0, "RPBE": 281.0, "LDA": 335.0}, {"member": "Au", "r2SCAN": 31.6, "PBEsol": 33.5, "RPBE": 25.6, "LDA": 34.0}, {"member": "Pb", "r2SCAN": 56.9, "PBEsol": 48.7, "RPBE": 46.4, "LDA": 50.4}]}]}